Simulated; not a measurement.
{"formula": "ZnRh3O6", "space_group": "Cmmm", "property": "band gap", "method": {"name": "HSE06, without phonons or spin–orbit coupling", "program": "dft", "known_error": "In our tests HSE06 left no gap in two magnets that are measured to have one of about 1 eV or more."}, "notes": ["The calculation keeps the crystal's symmetry, so it could miss a gap that needs orbitals or charges to order, or atoms to pair.", "An atomic sphere holds only a third to three quarters of a 4d or 5d ion's spin.", "The remaining notes are on the crystal's structure and ground state.", "Without a U, r²SCAN can turn an insulating oxide or halide with moments into a metal.", "r²SCAN can give a metal moments that are too large, or that the real one lacks, and can choose the wrong order."], "caution": "Some of these results are doubtful; see the notes after them.", "values": {"band_gap_eV": 0.0, "sizes_of_the_largest_moments_within_atomic_spheres_μB": {"Rh": 0.81}}, "structure": {"cell": {"a": 7.162, "b": 9.987, "c": 3.055}, "sites": [["Zn", "2a", 0, 0, 0], ["Rh", "2b", 0.5, 0, 0], ["Rh", "4f", 0.25, 0.25, 0.5], ["O", "4j", 0, 0.1445, 0.5], ["O", "8p", 0.1862, 0.3647, 0]], "relaxed_in": "r²SCAN", "starting_structure": "a calculated one from the Alexandria database"}, "ground_state": {"method": "r²SCAN", "program": "dft", "energy_above_hull_meV_per_atom": 100, "band_gap_eV": 0.0, "magnetic_order": "ferromagnetic", "kind_of_order_is_decided_in_this_method": false}, "notes_on_the_results": {"notes": ["Neither spin has a gap at the Fermi level in HSE06.", "HSE06's state is the lower of two that were found with the d or f orbitals filled differently, by 1 meV per atom.", "Most of the net moment is lost in this run of HSE06.", "HSE06's run for the gap ends with other moments than the ground state's: the moment on one Rh goes from 0.07 to 0.81 μB and some moments are opposed to the others.", "The remaining notes are on the crystal's structure and ground state.", "The magnetic order is undecided, since the lowest states are too close to rank with confidence."]}, "run_times": {"this_property": ["HSE06 single point with band energies, 2 runs (10 atoms, 150 k-points, bands at 12 k-points, spin-polarised): 44 to 55 s each on 16 vCPUs (AMD EPYC).", "PBEsol+U single point, 6 runs (10 atoms, 45 k-points, spin-polarised): 6 to 16 s each on 4 vCPUs (AMD EPYC), summing to 52 s.", "PBEsol+U search for the lowest filling of the orbitals (10 atoms, 45 k-points, spin-polarised, light settings): 22 s on 4 vCPUs (AMD EPYC).", "Together these used 31 vCPU-minutes."]}}